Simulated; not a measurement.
{"formula": "V2MoS6", "space_group": "C2/m", "property": "one free layer's structure and bands, and the energy to peel it off the crystal", "method": {"name": "r²SCAN+rVV10", "program": "dft", "known_error": "Layers with moments or a Hubbard U are all but untested against measurement, and in our tests of r²SCAN+rVV10 on others its exfoliation energies lay within the wide scatter of measurements for three crystals and 35% under the one measurement for a fourth, and of gapless layers only graphene has been compared, whose work function it put 0.3 eV too low."}, "notes": ["The layer's values leave out spin–orbit coupling.", "The free layer keeps the order of spins that it has within the crystal, and no other was tried.", "r²SCAN can give a metal moments that the real one lacks, so the layer's may be false, and so may the bands that it has with them.", "The shortest contact between the crystal's layers is S–S.", "The layer was relaxed with about 14 Å of vacuum between its images, keeping its symmetry, and wasn't tested for distortions or unstable vibrations. Its cell is converged to about 0.3% by its stress, with any steps made between relaxations in fixed cells.", "The space group and the ground state are the bulk crystal's, as are the sizes of the errors in the later notes, though their warnings about the method hold for the layer too.", "The remaining notes are on the crystal's structure and ground state.", "Without a U, r²SCAN+rVV10 can turn an insulating sulfide or selenide with moments into a metal, as r²SCAN did GaV₄S₈ in our tests, though most such metals had no gap in HSE06 either.", "r²SCAN+rVV10 can give a metal moments that are too large, or that the real one lacks, and can choose the wrong order."], "caution": "Some of these results are doubtful; see the notes after them.", "values": {"exfoliation_energy_meV_per_Å2": 23.2, "exfoliation_energy_meV_per_atom": 69, "exfoliation_energy_from_a_better_stacking_meV_per_Å2": 24.4, "layer_band_gap_eV": 0.0, "layer_work_function_eV": 5.83, "layer_magnetic_order": "antiferromagnetic", "layer_thickness_between_outermost_nuclei_Å": 3.12, "layer_strain_when_freed_percent": {"least": -0.6, "greatest": -0.1}, "layer_spacing_in_the_crystal_Å": 6.01, "shortest_contact_between_layers_Å": 3.43}, "structure": {"free_layer": {"layer_group_in_its_standard_setting": "c2/m11", "cell": {"a": 3.185, "b": 16.648, "gamma": 90.0}, "columns": ["element", "x", "y", "height_Å", "moment_within_its_sphere_μB"], "atoms": [["V", 0.0, 0.8445, -0.021, 0.59], ["V", 0.5, 0.3445, -0.021, -0.59], ["V", 0.0, 0.1555, 0.021, -0.59], ["V", 0.5, 0.6555, 0.021, 0.59], ["Mo", 0.0, 0.5, 0.0, 0.0], ["Mo", 0.5, 0.0, 0.0, 0.0], ["S", 0.0, 0.0567, -1.561, 0.01], ["S", 0.5, 0.5567, -1.561, -0.01], ["S", 0.0, 0.3878, -1.552, 0.03], ["S", 0.5, 0.8878, -1.552, -0.03], ["S", 0.0, 0.7214, -1.333, -0.04], ["S", 0.5, 0.2214, -1.333, 0.04], ["S", 0.0, 0.2786, 1.333, 0.04], ["S", 0.5, 0.7786, 1.333, -0.04], ["S", 0.0, 0.6122, 1.552, -0.03], ["S", 0.5, 0.1122, 1.552, 0.03], ["S", 0.0, 0.9434, 1.561, -0.01], ["S", 0.5, 0.4433, 1.561, 0.01]], "relaxed_in": "r²SCAN+rVV10"}, "bulk_crystal": {"cell": {"a": 15.209, "b": 3.187, "c": 7.07, "beta": 110.52}, "sites": [["V", "4i", 0.346, 0, 0.6932], ["Mo", "2a", 0, 0, 0], ["S", "4i", 0.1689, 0, 0.0823], ["S", "4i", 0.1733, 0, 0.5653], ["S", "4i", 0.502, 0, 0.7438]], "relaxed_in": "r²SCAN+rVV10", "starting_structure": "a calculated one from the Alexandria database"}}, "ground_state": {"method": "r²SCAN+rVV10", "program": "dft", "energy_above_hull_meV_per_atom": 112, "magnetic_order": "antiferromagnetic"}, "notes_on_the_results": {"notes": ["By an estimate from runs of rigid layers, the crystal would gain 1.1 meV/Å² by sliding its layers to another stacking.", "The layer's bands touch or nearly do, so in this method any gap is under 0.05 eV.", "The cell given is the layer's magnetic one, with 2 times the area of its chemical cell."]}, "run_times": {"this_property": ["r²SCAN+rVV10 single point, 11 runs (18 atoms, spin-polarised): from 28 s (68 k-points, cell with vacuum) to 2.4 min (748 k-points) on 16 vCPUs (AMD EPYC), summing to 19 min.", "r²SCAN+rVV10 relaxation in a fixed cell, 4 runs (18 atoms, 68 k-points, spin-polarised, cell with vacuum): from 40 s (4 steps) to 63 s (5 steps) on 16 vCPUs (AMD EPYC), summing to 3.2 min.", "r²SCAN+rVV10 single point with band energies, 3 runs (18 atoms, 68 k-points, spin-polarised, cell with vacuum): from 41 s (bands at 45 k-points) to 64 s (bands at 103 k-points) on 16 vCPUs (AMD EPYC), summing to 2.6 min.", "Together these used 6.6 vCPU-hours."]}}